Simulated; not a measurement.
{"material": "amorphous Si₀.₈Nd₀.₂O₁.₉ on 4H-SiC", "family": "amorphous insulators on GaN and silicon carbide", "design": {"channel": "4H-SiC", "host": "Si", "guest": "Nd", "share": 0.2, "nitrogen": 0}, "what": "one periodic stack of amorphous Si₀.₈Nd₀.₂O₁.₉ and 4H-SiC(0001), with two interfaces", "formula": "Nd8C120H24O88Si152", "method": "Quenched from the melt with the learned potential PET-MAD, and partly relaxed in r²SCAN (our DFT code) with the channel's inner planes held. The barriers use this stack's line-up, HSE06 edges for the channel, and dielectric-dependent PBE0 edges for the vibrating glass. The channel is two mirrored halves, whose backs are capped with hydrogen and face each other across a gap.", "check_against_measurements": {"summary": "Barriers for holes were compared with 18 photoemission values from three groups, mostly of simple oxides on GaN. A change of insulator within one group's values was 0.63 eV off, against 1.03 eV for predicting no change, but among the metal oxides alone it was hardly better than predicting no change. Barriers for electrons failed the same check (1.6 eV off, no better than no change), and oxynitrides, the interface's own dipole and the other properties are unchecked.", "properties": {"barrier for holes": {"bar": "missed, with an error in a change of 0.63 eV, where 0.5 was allowed and predicting no change gives 1.03", "least_change_taken_as_resolved": "0.65 eV"}}, "failed": {"barrier for electrons": "an error in a change of 1.63 eV, against a bar of 0.50 and 1.60 for predicting no change"}}, "known_limit": "Against 12 measured cases on GaN and SiC, ten of this method's conduction edges were within about 0.8 eV, as often high as low. MgO's was about 3 eV too low, and that of an oxide of Al and Ti 1.5 eV too high. So a change in the barrier for electrons between insulators was no better than predicting none. Where our DFT code holds a lanthanide's 4f shell in the core, it uses pslibrary's PAW files with an added f projector. That projector was set by agreement with VASP, so a repeat in VASP isn't wholly independent.", "caveats": ["The learned potential treated Nd as La. DFT has Nd with its 4f shell in the core, so the edges leave out any 4f levels.", "By our own rule, a cell is partly crystallised if its cations' strongest Bragg peak is over half a perfect crystal's. Glassy ones have 0.15 to 0.4 of it, and some lie between.", "The hybrid's gaps of these glasses can miss those of real films by about 2 eV either way. Silica's is 9.9 eV against a measured 8.9 (Afanas'ev and Stesmans, 2000), and MgO's barriers on GaN are 2.3 eV for holes and 0.1 for electrons, against a measured 1.2 and 2.8 (Supardan and colleagues, 2019)."], "against_photoemission": "This very pair wasn't compared. In the check's SiO₂ on 4H-SiC, the insulator's conduction edge over the channel's valence edge is 0.13 eV above one group's measured value, and the barrier for holes is 0.88 eV above one group's measured value. This design may miss by another amount.", "quench_ps": 13.8, "partly_crystallised": false, "strongest_bragg_peak_of_the_cations": 0.203, "barriers_ev": {"electrons": 2.448, "holes": 2.357}, "r2scan_gap_at_one_k_point_ev": 2.948, "largest_force_left_ev_angstrom": 0.228, "structure_from_learned_potential": {"lattice_angstrom": [[9.228, 5.328, 0.0], [-9.228, 5.328, 0.0], [0.0, 0.0, 47.27]], "sites_fractional": [["Si", 0.0036, 0.5022, 0.5806], ["Si", 0.1665, 0.8288, 0.5787], ["Si", 0.9996, 0.9997, 0.5769], ["Si", 0.1618, 0.3282, 0.5787], ["Si", 0.3366, 0.6666, 0.5791], ["Si", 0.3278, 0.162, 0.5792], ["Si", 0.4963, 0.5027, 0.5811], ["Si", 0.6684, 0.835, 0.5782], ["Si", 0.4978, 0.9983, 0.582], ["Si", 0.6616, 0.3328, 0.5819], ["Si", 0.8316, 0.6675, 0.5781], ["Si", 0.83, 0.1648, 0.581], ["C", 0.1685, 0.6643, 0.5658], ["C", 0.3325, 0.9979, 0.5667], ["C", 0.1653, 0.1652, 0.5652], ["C", 0.3302, 0.4972, 0.5665], ["C", 0.5014, 0.8347, 0.5667], ["C", 0.4967, 0.334, 0.5681], ["C", 0.6633, 0.6651, 0.5658], ["C", 0.8329, 0.0023, 0.5654], ["C", 0.6641, 0.1672, 0.5682], ["C", 0.8323, 0.4985, 0.5683], ["C", 0.0008, 0.8319, 0.5653], ["C", 0.9962, 0.3325, 0.5673], ["Si", 0.167, 0.666, 0.5262], ["Si", 0.3335, 0.9996, 0.5267], ["Si", 0.1666, 0.1665, 0.5258], ["Si", 0.3329, 0.4995, 0.5265], ["Si", 0.5002, 0.834, 0.5266], ["Si", 0.4997, 0.3338, 0.5271], ["Si", 0.6655, 0.666, 0.5262], ["Si", 0.8329, 0.0008, 0.5259], ["Si", 0.666, 0.1668, 0.5274], ["Si", 0.833, 0.4992, 0.5271], ["Si", 0.0004, 0.833, 0.5258], ["Si", 0.9989, 0.3333, 0.5268], ["C", 0.1667, 0.5, 0.5133], ["C", 0.3333, 0.8333, 0.5133], ["C", 0.1667, 1.0, 0.5133], ["C", 0.3333, 0.3333, 0.5133], ["C", 0.5, 0.6667, 0.5133], ["C", 0.5, 0.1667, 0.5133], ["C", 0.6667, 0.5, 0.5133], ["C", 0.8333, 0.8333, 0.5133], ["C", 0.6667, 1.0, 0.5133], ["C", 0.8333, 0.3333, 0.5133], ["C", 0.0, 0.6667, 0.5133], ["C", 0.0, 0.1667, 0.5133], ["Si", 0.1667, 0.5, 0.4732], ["Si", 0.3333, 0.8333, 0.4732], ["Si", 0.1667, 1.0, 0.4732], ["Si", 0.3333, 0.3333, 0.4732], ["Si", 0.5, 0.6667, 0.4732], ["Si", 0.5, 0.1667, 0.4732], ["Si", 0.6667, 0.5, 0.4732], ["Si", 0.8333, 0.8333, 0.4732], ["Si", 0.6667, 1.0, 0.4732], ["Si", 0.8333, 0.3333, 0.4732], ["Si", 0.0, 0.6667, 0.4732], ["Si", 0.0, 0.1667, 0.4732], ["C", 0.1667, 0.6667, 0.4599], ["C", 0.3333, 0.0, 0.4599], ["C", 0.1667, 0.1667, 0.4599], ["C", 0.3333, 0.5, 0.4599], ["C", 0.5, 0.8333, 0.4599], ["C", 0.5, 0.3333, 0.4599], ["C", 0.6667, 0.6667, 0.4599], ["C", 0.8333, 0.0, 0.4599], ["C", 0.6667, 0.1667, 0.4599], ["C", 0.8333, 0.5, 0.4599], ["C", 0.0, 0.8333, 0.4599], ["C", 0.0, 0.3333, 0.4599], ["Si", 0.1667, 0.6667, 0.4199], ["Si", 0.3333, 0.0, 0.4199], ["Si", 0.1667, 0.1667, 0.4199], ["Si", 0.3333, 0.5, 0.4199], ["Si", 0.5, 0.8333, 0.4199], ["Si", 0.5, 0.3333, 0.4199], ["Si", 0.6667, 0.6667, 0.4199], ["Si", 0.8333, 0.0, 0.4199], ["Si", 0.6667, 0.1667, 0.4199], ["Si", 0.8333, 0.5, 0.4199], ["Si", 0.0, 0.8333, 0.4199], ["Si", 0.0, 0.3333, 0.4199], ["C", 1.0, 0.5, 0.4067], ["C", 0.1667, 0.8333, 0.4067], ["C", 0.0, 0.0, 0.4067], ["C", 0.1667, 0.3333, 0.4067], ["C", 0.3333, 0.6667, 0.4067], ["C", 0.3333, 0.1667, 0.4067], ["C", 0.5, 0.5, 0.4067], ["C", 0.6667, 0.8333, 0.4067], ["C", 0.5, 1.0, 0.4067], ["C", 0.6667, 0.3333, 0.4067], ["C", 0.8333, 0.6667, 0.4067], ["C", 0.8333, 0.1667, 0.4067], ["Si", 1.0, 0.5, 0.3667], ["Si", 0.1667, 0.8333, 0.3667], ["Si", 0.0, 0.0, 0.3667], ["Si", 0.1667, 0.3333, 0.3667], ["Si", 0.3333, 0.6667, 0.3667], ["Si", 0.3333, 0.1667, 0.3667], ["Si", 0.5, 0.5, 0.3667], ["Si", 0.6667, 0.8333, 0.3667], ["Si", 0.5, 1.0, 0.3667], ["Si", 0.6667, 0.3333, 0.3667], ["Si", 0.8333, 0.6667, 0.3667], ["Si", 0.8333, 0.1667, 0.3667], ["C", 0.1667, 0.6667, 0.3533], ["C", 0.3333, 0.0, 0.3533], ["C", 0.1667, 0.1667, 0.3533], ["C", 0.3333, 0.5, 0.3533], ["C", 0.5, 0.8333, 0.3533], ["C", 0.5, 0.3333, 0.3533], ["C", 0.6667, 0.6667, 0.3533], ["C", 0.8333, 0.0, 0.3533], ["C", 0.6667, 0.1667, 0.3533], ["C", 0.8333, 0.5, 0.3533], ["C", 0.0, 0.8333, 0.3533], ["C", 0.0, 0.3333, 0.3533], ["H", 0.1667, 0.6667, 0.3307], ["H", 0.3333, 0.0, 0.3307], ["H", 0.1667, 0.1667, 0.3307], ["H", 0.3333, 0.5, 0.3307], ["H", 0.5, 0.8333, 0.3307], ["H", 0.5, 0.3333, 0.3307], ["H", 0.6667, 0.6667, 0.3307], ["H", 0.8333, 0.0, 0.3307], ["H", 0.6667, 0.1667, 0.3307], ["H", 0.8333, 0.5, 0.3307], ["H", 0.0, 0.8333, 0.3307], ["H", 0.0, 0.3333, 0.3307], ["Si", 0.0026, 0.505, 0.0009], ["Si", 0.1708, 0.8388, 0.0003], ["Si", 0.9972, 0.0035, 0.0005], ["Si", 0.1671, 0.3419, 0.0001], ["Si", 0.3338, 0.6702, 0.0005], ["Si", 0.3276, 0.172, 0.0015], ["Si", 0.5013, 0.504, 0.9963], ["Si", 0.6707, 0.8394, 0.9991], ["Si", 0.4991, 0.0106, 0.0002], ["Si", 0.6651, 0.3358, 0.0002], ["Si", 0.8368, 0.6686, 0.9995], ["Si", 0.8349, 0.1743, 0.0008], ["C", 0.1682, 0.6717, 0.014], ["C", 0.3325, 0.0061, 0.0139], ["C", 0.1618, 0.1717, 0.0134], ["C", 0.3366, 0.5044, 0.013], ["C", 0.5016, 0.84, 0.0112], ["C", 0.499, 0.3373, 0.0126], ["C", 0.6685, 0.6702, 0.0116], ["C", 0.8327, 0.005, 0.0136], ["C", 0.6674, 0.1711, 0.0138], ["C", 0.8334, 0.5014, 0.0128], ["C", 0.0019, 0.8373, 0.0127], ["C", 0.0008, 0.3382, 0.0141], ["Si", 0.1669, 0.6674, 0.0536], ["Si", 0.3332, 0.001, 0.0536], ["Si", 0.1655, 0.1678, 0.0535], ["Si", 0.3344, 0.5006, 0.0529], ["Si", 0.5005, 0.8344, 0.0527], ["Si", 0.4999, 0.3346, 0.0529], ["Si", 0.6666, 0.6669, 0.0524], ["Si", 0.8331, 0.0007, 0.0534], ["Si", 0.6667, 0.1674, 0.0535], ["Si", 0.8332, 0.5, 0.0532], ["Si", 0.0002, 0.8338, 0.0531], ["Si", 0.0003, 0.3341, 0.0536], ["C", 0.1667, 0.5, 0.0665], ["C", 0.3333, 0.8333, 0.0665], ["C", 0.1667, 1.0, 0.0665], ["C", 0.3333, 0.3333, 0.0665], ["C", 0.5, 0.6667, 0.0665], ["C", 0.5, 0.1667, 0.0665], ["C", 0.6667, 0.5, 0.0665], ["C", 0.8333, 0.8333, 0.0665], ["C", 0.6667, 1.0, 0.0665], ["C", 0.8333, 0.3333, 0.0665], ["C", 0.0, 0.6667, 0.0665], ["C", 0.0, 0.1667, 0.0665], ["Si", 0.1667, 0.5, 0.1065], ["Si", 0.3333, 0.8333, 0.1065], ["Si", 0.1667, 1.0, 0.1065], ["Si", 0.3333, 0.3333, 0.1065], ["Si", 0.5, 0.6667, 0.1065], ["Si", 0.5, 0.1667, 0.1065], ["Si", 0.6667, 0.5, 0.1065], ["Si", 0.8333, 0.8333, 0.1065], ["Si", 0.6667, 1.0, 0.1065], ["Si", 0.8333, 0.3333, 0.1065], ["Si", 0.0, 0.6667, 0.1065], ["Si", 0.0, 0.1667, 0.1065], ["C", 0.1667, 0.6667, 0.1199], ["C", 0.3333, 0.0, 0.1199], ["C", 0.1667, 0.1667, 0.1199], ["C", 0.3333, 0.5, 0.1199], ["C", 0.5, 0.8333, 0.1199], ["C", 0.5, 0.3333, 0.1199], ["C", 0.6667, 0.6667, 0.1199], ["C", 0.8333, 0.0, 0.1199], ["C", 0.6667, 0.1667, 0.1199], ["C", 0.8333, 0.5, 0.1199], ["C", 0.0, 0.8333, 0.1199], ["C", 0.0, 0.3333, 0.1199], ["Si", 0.1667, 0.6667, 0.1598], ["Si", 0.3333, 0.0, 0.1598], ["Si", 0.1667, 0.1667, 0.1598], ["Si", 0.3333, 0.5, 0.1598], ["Si", 0.5, 0.8333, 0.1598], ["Si", 0.5, 0.3333, 0.1598], ["Si", 0.6667, 0.6667, 0.1598], ["Si", 0.8333, 0.0, 0.1598], ["Si", 0.6667, 0.1667, 0.1598], ["Si", 0.8333, 0.5, 0.1598], ["Si", 0.0, 0.8333, 0.1598], ["Si", 0.0, 0.3333, 0.1598], ["C", 1.0, 0.5, 0.173], ["C", 0.1667, 0.8333, 0.173], ["C", 0.0, 0.0, 0.173], ["C", 0.1667, 0.3333, 0.173], ["C", 0.3333, 0.6667, 0.173], ["C", 0.3333, 0.1667, 0.173], ["C", 0.5, 0.5, 0.173], ["C", 0.6667, 0.8333, 0.173], ["C", 0.5, 1.0, 0.173], ["C", 0.6667, 0.3333, 0.173], ["C", 0.8333, 0.6667, 0.173], ["C", 0.8333, 0.1667, 0.173], ["Si", 1.0, 0.5, 0.2131], ["Si", 0.1667, 0.8333, 0.2131], ["Si", 0.0, 0.0, 0.2131], ["Si", 0.1667, 0.3333, 0.2131], ["Si", 0.3333, 0.6667, 0.2131], ["Si", 0.3333, 0.1667, 0.2131], ["Si", 0.5, 0.5, 0.2131], ["Si", 0.6667, 0.8333, 0.2131], ["Si", 0.5, 1.0, 0.2131], ["Si", 0.6667, 0.3333, 0.2131], ["Si", 0.8333, 0.6667, 0.2131], ["Si", 0.8333, 0.1667, 0.2131], ["C", 0.1667, 0.6667, 0.2264], ["C", 0.3333, 0.0, 0.2264], ["C", 0.1667, 0.1667, 0.2264], ["C", 0.3333, 0.5, 0.2264], ["C", 0.5, 0.8333, 0.2264], ["C", 0.5, 0.3333, 0.2264], ["C", 0.6667, 0.6667, 0.2264], ["C", 0.8333, 0.0, 0.2264], ["C", 0.6667, 0.1667, 0.2264], ["C", 0.8333, 0.5, 0.2264], ["C", 0.0, 0.8333, 0.2264], ["C", 0.0, 0.3333, 0.2264], ["H", 0.1667, 0.6667, 0.249], ["H", 0.3333, 0.0, 0.249], ["H", 0.1667, 0.1667, 0.249], ["H", 0.3333, 0.5, 0.249], ["H", 0.5, 0.8333, 0.249], ["H", 0.5, 0.3333, 0.249], ["H", 0.6667, 0.6667, 0.249], ["H", 0.8333, 0.0, 0.249], ["H", 0.6667, 0.1667, 0.249], ["H", 0.8333, 0.5, 0.249], ["H", 0.0, 0.8333, 0.249], ["H", 0.0, 0.3333, 0.249], ["Si", 0.2876, 0.1622, 0.9341], ["Nd", 0.6213, 0.0283, 0.8121], ["O", 0.3737, 0.9018, 0.8054], ["O", 0.2144, 0.8171, 0.7558], ["O", 0.8454, 0.0467, 0.9233], ["O", 0.9945, 0.266, 0.6593], ["O", 0.7828, 0.9513, 0.8617], ["O", 0.1869, 0.0409, 0.7331], ["O", 0.3409, 0.8898, 0.9176], ["O", 0.0131, 0.5259, 0.872], ["Si", 0.3728, 0.3178, 0.8336], ["Si", 0.5661, 0.1818, 0.9456], ["O", 0.4981, 0.4703, 0.8209], ["Si", 0.1707, 0.5155, 0.9531], ["O", 0.543, 0.3698, 0.7727], ["O", 0.6071, 0.6442, 0.7789], ["Si", 0.4163, 0.9035, 0.8866], ["O", 0.3143, 0.6554, 0.9659], ["O", 0.6485, 0.3403, 0.6167], ["O", 0.6648, 0.1548, 0.9238], ["O", 0.5393, 0.7308, 0.7333], ["Nd", 0.9134, 0.431, 0.7841], ["O", 0.0433, 0.7246, 0.9214], ["O", 0.9403, 0.8223, 0.8567], ["O", 0.2998, 0.5328, 0.7068], ["O", 0.5183, 0.7173, 0.6597], ["O", 0.12, 0.2489, 0.7225], ["Si", 0.0193, 0.8357, 0.6679], ["O", 0.6963, 0.2394, 0.7697], ["O", 0.6938, 0.8553, 0.9644], ["O", 0.2189, 0.6925, 0.6599], ["Si", 0.4484, 0.5596, 0.7235], ["O", 0.9848, 0.6784, 0.6555], ["O", 0.1794, 0.9584, 0.6573], ["O", 0.5304, 0.7883, 0.8379], ["O", 0.8541, 0.6607, 0.9655], ["O", 0.8312, 0.6925, 0.6124], ["Nd", 0.8268, 0.5783, 0.859], ["O", 0.2794, 0.4722, 0.6531], ["O", 0.3433, 0.3443, 0.8668], ["O", 0.9832, 0.9832, 0.6114], ["Si", 0.1876, 0.2603, 0.8832], ["O", 0.4571, 0.2134, 0.926], ["O", 0.1786, 0.539, 0.9194], ["O", 0.9123, 0.9893, 0.7313], ["O", 0.4511, 0.1712, 0.6575], ["Si", 0.8809, 0.6802, 0.9317], ["O", 0.8427, 0.8076, 0.9243], ["O", 0.7249, 0.2355, 0.6589], ["Si", 0.062, 0.1852, 0.8039], ["O", 0.4892, 0.5225, 0.6158], ["O", 0.6944, 0.8401, 0.613], ["O", 0.4935, 0.9915, 0.616], ["Si", 0.053, 0.446, 0.8955], ["O", 0.6571, 0.4308, 0.6711], ["O", 0.2229, 0.2819, 0.8184], ["O", 0.1648, 0.3676, 0.9653], ["O", 0.9294, 0.3198, 0.9145], ["Si", 0.2768, 0.7737, 0.7843], ["Si", 0.153, 0.3118, 0.6465], ["Nd", 0.2746, 0.6228, 0.8391], ["O", 0.2476, 0.2683, 0.9159], ["O", 0.775, 0.5454, 0.9127], ["Nd", 0.5376, 0.4894, 0.9116], ["O", 0.6914, 0.246, 0.8364], ["O", 0.3534, 0.6695, 0.6137], ["O", 0.972, 0.0382, 0.8221], ["Si", 0.621, 0.8106, 0.8672], ["O", 0.839, 0.1886, 0.9663], ["O", 0.1787, 0.002, 0.9236], ["Si", 0.55, 0.7532, 0.7689], ["O", 0.2112, 0.2092, 0.6594], ["O", 0.8814, 0.8541, 0.6568], ["O", 0.5414, 0.859, 0.8912], ["O", 0.9812, 0.9979, 0.9657], ["O", 0.7683, 0.5423, 0.8054], ["O", 0.8264, 0.1563, 0.6156], ["O", 0.1327, 0.3745, 0.877], ["Si", 0.1054, 0.6692, 0.6351], ["Si", 0.6207, 0.298, 0.65], ["O", 0.4285, 0.0858, 0.7544], ["O", 0.2909, 0.7868, 0.8666], ["Si", 0.5653, 0.2497, 0.7553], ["Nd", 0.76, 0.8493, 0.7009], ["Si", 0.6721, 0.453, 0.7056], ["O", 0.1459, 0.3036, 0.6124], ["O", 0.3155, 0.9062, 0.707], ["Si", 0.2865, 0.1234, 0.6467], ["O", 0.4896, 0.0654, 0.8727], ["O", 0.9927, 0.8159, 0.7007], ["Si", 0.2907, 0.9708, 0.736], ["O", 0.5804, 0.5438, 0.71], ["O", 0.0712, 0.1008, 0.8737], ["Si", 0.9422, 0.9713, 0.854], ["O", 0.0254, 0.5105, 0.9662], ["O", 0.2998, 0.1738, 0.9676], ["O", 0.5815, 0.2999, 0.722], ["O", 0.6202, 0.6652, 0.8769], ["Si", 0.1948, 0.4152, 0.7323], ["O", 0.4934, 0.0408, 0.9662], ["O", 0.3482, 0.4498, 0.749], ["O", 0.4216, 0.1978, 0.8344], ["Si", 0.6114, 0.5089, 0.7943], ["Si", 0.8399, 0.9262, 0.9447], ["Si", 0.1927, 0.8615, 0.932], ["Si", 0.0756, 0.0994, 0.7401], ["Si", 0.8221, 0.1793, 0.9321], ["O", 0.7417, 0.0126, 0.6676], ["Si", 0.8234, 0.1634, 0.6503], ["O", 0.085, 0.4682, 0.7426], ["O", 0.1642, 0.8054, 0.6129], ["O", 0.0243, 0.5217, 0.6157], ["Si", 0.8394, 0.8406, 0.6235], ["O", 0.6581, 0.9172, 0.7752], ["O", 0.6029, 0.3653, 0.8744], ["Nd", 0.4551, 0.9036, 0.661], ["O", 0.6582, 0.3242, 0.9654], ["O", 0.9809, 0.278, 0.8029], ["O", 0.3803, 0.6995, 0.7771], ["O", 0.3065, 0.1473, 0.6132], ["Nd", 0.0888, 0.6507, 0.7082], ["O", 0.8352, 0.5339, 0.7167], ["O", 0.1394, 0.6401, 0.8005], ["O", 0.19, 0.847, 0.9661], ["Si", 0.5571, 0.2216, 0.856], ["O", 0.5035, 0.5025, 0.9623], ["O", 0.0922, 0.1418, 0.7731], ["Si", 0.4186, 0.5976, 0.6368]]}, "structure_after_r2scan": {"lattice_angstrom": [[9.228, 5.328, 0.0], [-9.228, 5.328, 0.0], [0.0, 0.0, 47.27]], "sites_fractional": [["Si", 0.005, 0.5021, 0.5808], ["Si", 0.1669, 0.8284, 0.5787], ["Si", 0.9998, 0.9985, 0.5773], ["Si", 0.1622, 0.3273, 0.5788], ["Si", 0.3361, 0.6651, 0.5789], ["Si", 0.328, 0.1608, 0.5794], ["Si", 0.4959, 0.5015, 0.5811], ["Si", 0.6692, 0.8337, 0.5785], ["Si", 0.498, 0.9968, 0.5822], ["Si", 0.6626, 0.3314, 0.5819], ["Si", 0.832, 0.6664, 0.5783], ["Si", 0.8307, 0.1632, 0.5812], ["C", 0.1688, 0.6642, 0.5657], ["C", 0.3329, 0.9973, 0.5668], ["C", 0.1656, 0.1642, 0.5654], ["C", 0.33, 0.4959, 0.5663], ["C", 0.5019, 0.8334, 0.5668], ["C", 0.4972, 0.3329, 0.5684], ["C", 0.6636, 0.6636, 0.566], ["C", 0.8334, 0.0012, 0.5656], ["C", 0.6648, 0.1659, 0.5683], ["C", 0.833, 0.4978, 0.5685], ["C", 0.001, 0.8311, 0.5654], ["C", 0.9966, 0.3318, 0.5675], ["Si", 0.167, 0.6659, 0.5262], ["Si", 0.3335, 0.9994, 0.5268], ["Si", 0.1665, 0.1661, 0.526], ["Si", 0.3328, 0.4991, 0.5265], ["Si", 0.5006, 0.8338, 0.5267], ["Si", 0.4995, 0.3335, 0.5273], ["Si", 0.6654, 0.6657, 0.5263], ["Si", 0.833, 0.0006, 0.5261], ["Si", 0.6661, 0.1664, 0.5275], ["Si", 0.8332, 0.4991, 0.5272], ["Si", 0.0005, 0.833, 0.526], ["Si", 0.9989, 0.3332, 0.527], ["C", 0.1667, 0.5, 0.5133], ["C", 0.3333, 0.8333, 0.5133], ["C", 0.1667, 1.0, 0.5133], ["C", 0.3333, 0.3333, 0.5133], ["C", 0.5, 0.6667, 0.5133], ["C", 0.5, 0.1667, 0.5133], ["C", 0.6667, 0.5, 0.5133], ["C", 0.8333, 0.8333, 0.5133], ["C", 0.6667, 1.0, 0.5133], ["C", 0.8333, 0.3333, 0.5133], ["C", 0.0, 0.6667, 0.5133], ["C", 0.0, 0.1667, 0.5133], ["Si", 0.1667, 0.5, 0.4732], ["Si", 0.3333, 0.8333, 0.4732], ["Si", 0.1667, 1.0, 0.4732], ["Si", 0.3333, 0.3333, 0.4732], ["Si", 0.5, 0.6667, 0.4732], ["Si", 0.5, 0.1667, 0.4732], ["Si", 0.6667, 0.5, 0.4732], ["Si", 0.8333, 0.8333, 0.4732], ["Si", 0.6667, 1.0, 0.4732], ["Si", 0.8333, 0.3333, 0.4732], ["Si", 0.0, 0.6667, 0.4732], ["Si", 0.0, 0.1667, 0.4732], ["C", 0.1667, 0.6667, 0.4599], ["C", 0.3333, 0.0, 0.4599], ["C", 0.1667, 0.1667, 0.4599], ["C", 0.3333, 0.5, 0.4599], ["C", 0.5, 0.8333, 0.4599], ["C", 0.5, 0.3333, 0.4599], ["C", 0.6667, 0.6667, 0.4599], ["C", 0.8333, 0.0, 0.4599], ["C", 0.6667, 0.1667, 0.4599], ["C", 0.8333, 0.5, 0.4599], ["C", 0.0, 0.8333, 0.4599], ["C", 0.0, 0.3333, 0.4599], ["Si", 0.1667, 0.6667, 0.4199], ["Si", 0.3333, 0.0, 0.4199], ["Si", 0.1667, 0.1667, 0.4199], ["Si", 0.3333, 0.5, 0.4199], ["Si", 0.5, 0.8333, 0.4199], ["Si", 0.5, 0.3333, 0.4199], ["Si", 0.6667, 0.6667, 0.4199], ["Si", 0.8333, 0.0, 0.4199], ["Si", 0.6667, 0.1667, 0.4199], ["Si", 0.8333, 0.5, 0.4199], ["Si", 0.0, 0.8333, 0.4199], ["Si", 0.0, 0.3333, 0.4199], ["C", 1.0, 0.5, 0.4067], ["C", 0.1667, 0.8333, 0.4067], ["C", 0.0, 0.0, 0.4067], ["C", 0.1667, 0.3333, 0.4067], ["C", 0.3333, 0.6667, 0.4067], ["C", 0.3333, 0.1667, 0.4067], ["C", 0.5, 0.5, 0.4067], ["C", 0.6667, 0.8333, 0.4067], ["C", 0.5, 1.0, 0.4067], ["C", 0.6667, 0.3333, 0.4067], ["C", 0.8333, 0.6667, 0.4067], ["C", 0.8333, 0.1667, 0.4067], ["Si", 1.0, 0.5, 0.3667], ["Si", 0.1667, 0.8333, 0.3667], ["Si", 0.0, 0.0, 0.3667], ["Si", 0.1667, 0.3333, 0.3667], ["Si", 0.3333, 0.6667, 0.3667], ["Si", 0.3333, 0.1667, 0.3667], ["Si", 0.5, 0.5, 0.3667], ["Si", 0.6667, 0.8333, 0.3667], ["Si", 0.5, 1.0, 0.3667], ["Si", 0.6667, 0.3333, 0.3667], ["Si", 0.8333, 0.6667, 0.3667], ["Si", 0.8333, 0.1667, 0.3667], ["C", 0.1667, 0.6667, 0.3533], ["C", 0.3333, 0.0, 0.3533], ["C", 0.1667, 0.1667, 0.3533], ["C", 0.3333, 0.5, 0.3533], ["C", 0.5, 0.8333, 0.3533], ["C", 0.5, 0.3333, 0.3533], ["C", 0.6667, 0.6667, 0.3533], ["C", 0.8333, 0.0, 0.3533], ["C", 0.6667, 0.1667, 0.3533], ["C", 0.8333, 0.5, 0.3533], ["C", 0.0, 0.8333, 0.3533], ["C", 0.0, 0.3333, 0.3533], ["H", 0.1667, 0.6667, 0.3307], ["H", 0.3333, 0.0, 0.3307], ["H", 0.1667, 0.1667, 0.3307], ["H", 0.3333, 0.5, 0.3307], ["H", 0.5, 0.8333, 0.3307], ["H", 0.5, 0.3333, 0.3307], ["H", 0.6667, 0.6667, 0.3307], ["H", 0.8333, 0.0, 0.3307], ["H", 0.6667, 0.1667, 0.3307], ["H", 0.8333, 0.5, 0.3307], ["H", 0.0, 0.8333, 0.3307], ["H", 0.0, 0.3333, 0.3307], ["Si", 0.0022, 0.5017, 0.0008], ["Si", 0.1707, 0.8353, 0.0005], ["Si", 0.9974, 0.0004, 0.0005], ["Si", 0.1671, 0.3387, 0.0001], ["Si", 0.3333, 0.6666, 0.0003], ["Si", 0.3275, 0.1679, 0.0015], ["Si", 0.5018, 0.4999, 0.9959], ["Si", 0.6712, 0.8359, 0.999], ["Si", 0.4991, 0.0062, 0.0005], ["Si", 0.6645, 0.3319, 0.0002], ["Si", 0.8369, 0.6657, 0.9996], ["Si", 0.8351, 0.1709, 0.0007], ["C", 0.168, 0.6687, 0.014], ["C", 0.3325, 0.0029, 0.014], ["C", 0.1622, 0.169, 0.0134], ["C", 0.3373, 0.5017, 0.0128], ["C", 0.5016, 0.8364, 0.0111], ["C", 0.4987, 0.3339, 0.0125], ["C", 0.6684, 0.667, 0.0115], ["C", 0.8329, 0.0025, 0.0135], ["C", 0.6677, 0.1681, 0.0137], ["C", 0.8329, 0.4984, 0.0128], ["C", 0.002, 0.8347, 0.0128], ["C", 0.0004, 0.3352, 0.014], ["Si", 0.1667, 0.6668, 0.0535], ["Si", 0.3332, 0.0005, 0.0536], ["Si", 0.1653, 0.1673, 0.0534], ["Si", 0.3346, 0.5, 0.0527], ["Si", 0.5004, 0.8337, 0.0526], ["Si", 0.4998, 0.3339, 0.0528], ["Si", 0.6665, 0.6662, 0.0523], ["Si", 0.8331, 0.0004, 0.0533], ["Si", 0.6669, 0.1669, 0.0534], ["Si", 0.8331, 0.4993, 0.0531], ["Si", 0.0003, 0.8335, 0.053], ["Si", 0.0001, 0.3335, 0.0535], ["C", 0.1667, 0.5, 0.0665], ["C", 0.3333, 0.8333, 0.0665], ["C", 0.1667, 1.0, 0.0665], ["C", 0.3333, 0.3333, 0.0665], ["C", 0.5, 0.6667, 0.0665], ["C", 0.5, 0.1667, 0.0665], ["C", 0.6667, 0.5, 0.0665], ["C", 0.8333, 0.8333, 0.0665], ["C", 0.6667, 1.0, 0.0665], ["C", 0.8333, 0.3333, 0.0665], ["C", 0.0, 0.6667, 0.0665], ["C", 0.0, 0.1667, 0.0665], ["Si", 0.1667, 0.5, 0.1065], ["Si", 0.3333, 0.8333, 0.1065], ["Si", 0.1667, 1.0, 0.1065], ["Si", 0.3333, 0.3333, 0.1065], ["Si", 0.5, 0.6667, 0.1065], ["Si", 0.5, 0.1667, 0.1065], ["Si", 0.6667, 0.5, 0.1065], ["Si", 0.8333, 0.8333, 0.1065], ["Si", 0.6667, 1.0, 0.1065], ["Si", 0.8333, 0.3333, 0.1065], ["Si", 0.0, 0.6667, 0.1065], ["Si", 0.0, 0.1667, 0.1065], ["C", 0.1667, 0.6667, 0.1199], ["C", 0.3333, 0.0, 0.1199], ["C", 0.1667, 0.1667, 0.1199], ["C", 0.3333, 0.5, 0.1199], ["C", 0.5, 0.8333, 0.1199], ["C", 0.5, 0.3333, 0.1199], ["C", 0.6667, 0.6667, 0.1199], ["C", 0.8333, 0.0, 0.1199], ["C", 0.6667, 0.1667, 0.1199], ["C", 0.8333, 0.5, 0.1199], ["C", 0.0, 0.8333, 0.1199], ["C", 0.0, 0.3333, 0.1199], ["Si", 0.1667, 0.6667, 0.1598], ["Si", 0.3333, 0.0, 0.1598], ["Si", 0.1667, 0.1667, 0.1598], ["Si", 0.3333, 0.5, 0.1598], ["Si", 0.5, 0.8333, 0.1598], ["Si", 0.5, 0.3333, 0.1598], ["Si", 0.6667, 0.6667, 0.1598], ["Si", 0.8333, 0.0, 0.1598], ["Si", 0.6667, 0.1667, 0.1598], ["Si", 0.8333, 0.5, 0.1598], ["Si", 0.0, 0.8333, 0.1598], ["Si", 0.0, 0.3333, 0.1598], ["C", 1.0, 0.5, 0.173], ["C", 0.1667, 0.8333, 0.173], ["C", 0.0, 0.0, 0.173], ["C", 0.1667, 0.3333, 0.173], ["C", 0.3333, 0.6667, 0.173], ["C", 0.3333, 0.1667, 0.173], ["C", 0.5, 0.5, 0.173], ["C", 0.6667, 0.8333, 0.173], ["C", 0.5, 1.0, 0.173], ["C", 0.6667, 0.3333, 0.173], ["C", 0.8333, 0.6667, 0.173], ["C", 0.8333, 0.1667, 0.173], ["Si", 1.0, 0.5, 0.2131], ["Si", 0.1667, 0.8333, 0.2131], ["Si", 0.0, 0.0, 0.2131], ["Si", 0.1667, 0.3333, 0.2131], ["Si", 0.3333, 0.6667, 0.2131], ["Si", 0.3333, 0.1667, 0.2131], ["Si", 0.5, 0.5, 0.2131], ["Si", 0.6667, 0.8333, 0.2131], ["Si", 0.5, 1.0, 0.2131], ["Si", 0.6667, 0.3333, 0.2131], ["Si", 0.8333, 0.6667, 0.2131], ["Si", 0.8333, 0.1667, 0.2131], ["C", 0.1667, 0.6667, 0.2264], ["C", 0.3333, 0.0, 0.2264], ["C", 0.1667, 0.1667, 0.2264], ["C", 0.3333, 0.5, 0.2264], ["C", 0.5, 0.8333, 0.2264], ["C", 0.5, 0.3333, 0.2264], ["C", 0.6667, 0.6667, 0.2264], ["C", 0.8333, 0.0, 0.2264], ["C", 0.6667, 0.1667, 0.2264], ["C", 0.8333, 0.5, 0.2264], ["C", 0.0, 0.8333, 0.2264], ["C", 0.0, 0.3333, 0.2264], ["H", 0.1667, 0.6667, 0.249], ["H", 0.3333, 0.0, 0.249], ["H", 0.1667, 0.1667, 0.249], ["H", 0.3333, 0.5, 0.249], ["H", 0.5, 0.8333, 0.249], ["H", 0.5, 0.3333, 0.249], ["H", 0.6667, 0.6667, 0.249], ["H", 0.8333, 0.0, 0.249], ["H", 0.6667, 0.1667, 0.249], ["H", 0.8333, 0.5, 0.249], ["H", 0.0, 0.8333, 0.249], ["H", 0.0, 0.3333, 0.249], ["Si", 0.2842, 0.1469, 0.9344], ["Nd", 0.6322, 0.9838, 0.8199], ["O", 0.3996, 0.8931, 0.8056], ["O", 0.2461, 0.8111, 0.7551], ["O", 0.8425, 0.0359, 0.9231], ["O", 0.9935, 0.2637, 0.6595], ["O", 0.7696, 0.922, 0.8614], ["O", 0.2069, 0.0332, 0.7365], ["O", 0.3423, 0.869, 0.9185], ["O", 0.0119, 0.5099, 0.8708], ["Si", 0.3876, 0.2921, 0.8365], ["Si", 0.5676, 0.1723, 0.9459], ["O", 0.522, 0.4379, 0.8236], ["Si", 0.1694, 0.5091, 0.953], ["O", 0.5652, 0.3502, 0.7734], ["O", 0.6238, 0.6211, 0.7822], ["Si", 0.4169, 0.8706, 0.888], ["O", 0.313, 0.649, 0.9657], ["O", 0.6526, 0.3367, 0.6167], ["O", 0.6674, 0.1494, 0.9238], ["O", 0.5766, 0.7276, 0.7362], ["Nd", 0.9448, 0.4279, 0.7807], ["O", 0.0446, 0.7114, 0.922], ["O", 0.9384, 0.8111, 0.8539], ["O", 0.3412, 0.5319, 0.7066], ["O", 0.5171, 0.7175, 0.6588], ["O", 0.1519, 0.2489, 0.7238], ["Si", 0.0235, 0.8322, 0.6684], ["O", 0.7405, 0.2482, 0.7634], ["O", 0.6957, 0.8482, 0.9643], ["O", 0.2289, 0.6982, 0.6599], ["Si", 0.4845, 0.5584, 0.7248], ["O", 0.9923, 0.676, 0.6562], ["O", 0.1824, 0.958, 0.6579], ["O", 0.5169, 0.7378, 0.841], ["O", 0.8554, 0.6562, 0.9657], ["O", 0.833, 0.6906, 0.6127], ["Nd", 0.8239, 0.5636, 0.8595], ["O", 0.2763, 0.4706, 0.6534], ["O", 0.3511, 0.324, 0.8691], ["O", 0.9836, 0.9808, 0.612], ["Si", 0.189, 0.2456, 0.8835], ["O", 0.4545, 0.199, 0.9263], ["O", 0.1767, 0.5298, 0.9192], ["O", 0.9347, 0.9947, 0.7321], ["O", 0.4528, 0.177, 0.658], ["Si", 0.8833, 0.6725, 0.9319], ["O", 0.8502, 0.8026, 0.9241], ["O", 0.7114, 0.2112, 0.6587], ["Si", 0.0817, 0.1878, 0.8055], ["O", 0.4861, 0.52, 0.6159], ["O", 0.6966, 0.838, 0.6134], ["O", 0.4936, 0.9895, 0.6162], ["Si", 0.0559, 0.4349, 0.8949], ["O", 0.6801, 0.4306, 0.6704], ["O", 0.2404, 0.2573, 0.8207], ["O", 0.1645, 0.3622, 0.9653], ["O", 0.9332, 0.3068, 0.9134], ["Si", 0.3046, 0.7668, 0.7841], ["Si", 0.1523, 0.3096, 0.6464], ["Nd", 0.2603, 0.5933, 0.8385], ["O", 0.2428, 0.2529, 0.9167], ["O", 0.7788, 0.5351, 0.9134], ["Nd", 0.5407, 0.4581, 0.9128], ["O", 0.6924, 0.2081, 0.8364], ["O", 0.3481, 0.6646, 0.6135], ["O", 0.9636, 0.0471, 0.8235], ["Si", 0.6152, 0.7706, 0.8694], ["O", 0.8402, 0.1834, 0.9661], ["O", 0.182, 0.9875, 0.923], ["Si", 0.5751, 0.7373, 0.7721], ["O", 0.209, 0.2062, 0.6593], ["O", 0.8837, 0.8481, 0.6574], ["O", 0.5345, 0.8154, 0.8939], ["O", 0.982, 0.9933, 0.9657], ["O", 0.7898, 0.5194, 0.807], ["O", 0.8272, 0.151, 0.6158], ["O", 0.1432, 0.3676, 0.8768], ["Si", 0.1129, 0.6711, 0.6351], ["Si", 0.6239, 0.2927, 0.6497], ["O", 0.4624, 0.0785, 0.7521], ["O", 0.2905, 0.7603, 0.8677], ["Si", 0.5964, 0.244, 0.7531], ["Nd", 0.7812, 0.8542, 0.7023], ["Si", 0.7018, 0.452, 0.7048], ["O", 0.1459, 0.3018, 0.6125], ["O", 0.3295, 0.9039, 0.7058], ["Si", 0.2875, 0.1226, 0.647], ["O", 0.507, 0.0326, 0.874], ["O", 0.9984, 0.8133, 0.7013], ["Si", 0.3151, 0.9668, 0.7362], ["O", 0.6209, 0.5519, 0.7106], ["O", 0.0651, 0.0873, 0.8743], ["Si", 0.9379, 0.9593, 0.8536], ["O", 0.0249, 0.5051, 0.9661], ["O", 0.2968, 0.1632, 0.9676], ["O", 0.6002, 0.2994, 0.7205], ["O", 0.6335, 0.6359, 0.8786], ["Si", 0.2292, 0.418, 0.7317], ["O", 0.4945, 0.0322, 0.9663], ["O", 0.3788, 0.4488, 0.7497], ["O", 0.4223, 0.1633, 0.8391], ["Si", 0.6311, 0.4837, 0.7959], ["Si", 0.8411, 0.9179, 0.9447], ["Si", 0.1952, 0.8472, 0.9323], ["Si", 0.098, 0.0977, 0.7417], ["Si", 0.8235, 0.1709, 0.932], ["O", 0.749, 0.0047, 0.6682], ["Si", 0.8238, 0.1544, 0.6504], ["O", 0.1203, 0.4764, 0.7403], ["O", 0.1646, 0.8061, 0.613], ["O", 0.0294, 0.5226, 0.6159], ["Si", 0.8407, 0.8378, 0.6242], ["O", 0.6829, 0.8972, 0.7815], ["O", 0.6171, 0.3374, 0.8758], ["Nd", 0.4689, 0.9068, 0.6608], ["O", 0.6561, 0.3167, 0.9652], ["O", 0.039, 0.313, 0.8049], ["O", 0.4033, 0.687, 0.7779], ["O", 0.3062, 0.1442, 0.6134], ["Nd", 0.1128, 0.6561, 0.7069], ["O", 0.8652, 0.5231, 0.7156], ["O", 0.1598, 0.6372, 0.7994], ["O", 0.191, 0.8401, 0.9664], ["Si", 0.5673, 0.1908, 0.8577], ["O", 0.5063, 0.4938, 0.9618], ["O", 0.104, 0.137, 0.7749], ["Si", 0.4151, 0.5957, 0.6366]]}, "definitions": "The barrier for holes is the channel's valence edge less the insulator's, and that for electrons is the insulator's conduction edge less the channel's. By our own rule, the glass's valence edge passes over one filled level for every 20 anions, which in oxides usually puts it 0.2 to 0.7 eV under the highest, and with nitrogen can put it further. Its conduction edge passes over up to as many empty levels that are spread over fewer than ten atoms.", "run_times": ["r²SCAN and HSE06 on the channel's crystal in our DFT code (8 atoms): 8 s on 16 vCPUs (Intel Xeon).", "melt, quench and vibrations of the glass with PET-MAD, 6 runs (116 atoms): 2,160 to 2,812 s each on 4 vCPUs (AMD EPYC).", "r²SCAN relaxation of the glass in our DFT code, 6 runs (116 atoms): 204 to 504 s each on 16 vCPUs (AMD EPYC, Intel Xeon).", "levels of the glass in our DFT code, once with HSE06 and twice with dielectric-dependent PBE0, 6 runs (116 atoms): 212 to 333 s each on 16 vCPUs (AMD EPYC).", "melt and quench of the insulator on the channel with PET-MAD, 10 runs (296 atoms): 753 to 2,595 s each on 16 vCPUs (AMD EPYC, Intel Xeon).", "r²SCAN relaxation of the stack in our DFT code, 10 runs (392 atoms): 276 to 676 s each on 16 vCPUs (AMD EPYC, Intel Xeon)."]}